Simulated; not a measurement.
{"formula": "GdBiO4", "space_group": "P2_1/c", "property": "lattice thermal conductivity", "of": {"temperature_K": 600}, "method": {"name": "the phonons' Boltzmann equation with three-phonon, four-phonon and isotope scattering but none by spins, and wave-like tunnelling between branches, on forces from r²SCAN", "program": "The DFT code, phono3py 4.13 and FourPhonon 1.3, with our own scripts for the force constants", "known_error": "In our test of r²SCAN near 300 K on 7 crystals with such strongly damped phonons, it was typically a factor of 1.4 from the measured value, and mostly too low. None of those was a metal or a magnet, or held hydrogen."}, "notes": ["The crystal is taken as perfectly ordered, and any mixing of its elements on one kind of site, as in a solid solution, would usually lower the conductivity, and greatly if their masses differ widely.", "The conductivity is a mean over directions, for the perfect lattice as it is at 0 K, whether or not that survives to this temperature.", "The force constants were fitted to the forces in 70 randomly displaced supercells, with Born charges found by perturbation theory with PBEsol, on the crystal as relaxed in that.", "The forces are those of the antiferromagnetic state that was calculated, at 0 K. Heat that the spins carry is left out, and so is their scattering of phonons. That scattering would lower the lattice's part, above all where the spins are disordered. In our test at 300 K, MnF₂, MnO and MnTe, and NiO and Fe₂O₃ with a U, came out at 0.7 to 1.4 times their measured conductivities, but Cr₂O₃ at 3.4 times.", "The strongest bonds set the cubic forces' share, which says little of a loosely held atom.", "The carriers' medians are weighted by the heat that each mode carries, and that of the free path needn't be the product of the other two. These medians follow whichever modes still carry the heat, so more scattering can raise them.", "Branches are counted from the lowest at each wavevector.", "The phonons' mesh has 225 wavevectors, and a listed mode's share of the heat is that of all its equivalent wavevectors together. The modes nearest Γ also stand for the longer waves that the mesh misses, so their shares, and those of the lowest frequencies, depend on the mesh. The four-phonon rates are sampled at random, so the lifetime and share of a mode that is scattered mostly that way can be far off.", "Tunnelling between branches is in the conductivity, and is left out of the shares of the heat and of the medians.", "The heat capacity and the diffusivity too are the vibrations' alone.", "Wavevectors q are in the reciprocal axes of the conventional cell.", "The vibrations are calculated without spin–orbit coupling, which can shift them with such heavy atoms.", "The remaining notes are on the crystal's structure and ground state.", "The gap in r²SCAN is typically 20 to 30% too narrow, by our tests.", "r²SCAN can choose the wrong magnetic order, or give one to a crystal that really has none."], "caution": "Some of these results are doubtful; see the notes after them.", "structure": {"cell": {"a": 7.776, "b": 5.505, "c": 7.778, "beta": 96.8}, "sites": [["Gd", "4e", 0.1356, 0.2311, 0.3881], ["Bi", "4e", 0.3392, 0.7276, 0.182], ["O", "4e", 0.1109, 0.5083, 0.1664], ["O", "4e", 0.1625, 0.0006, 0.115], ["O", "4e", 0.3301, 0.6007, 0.9272], ["O", "4e", 0.4214, 0.0987, 0.8188]], "relaxed_in": "r²SCAN", "starting_structure": "a guess, made by putting other elements into another crystal's structure, and relaxing or resizing it with learned potentials"}, "values": {"conductivity_W_per_m_K": 1.7, "conductivity_by_axis_W_per_m_K": {"a": 1.3, "b": 1.7, "c": 2.0}, "principal_conductivities_W_per_m_K": [1.2, 1.7, 2.1], "isotopically_pure_conductivity_W_per_m_K": 1.7, "conductivity_in_100_nm_grains_W_per_m_K": 1.5, "conductivity_by_axis_within_one_100_nm_grain_W_per_m_K": {"a": 1.1, "b": 1.6, "c": 1.7}, "frequency_below_which_heat_is_carried_in_100_nm_grains_cm-1": {"50%": 59, "90%": 274}, "percent_of_heat_by_the_lowest_three_branches_in_100_nm_grains": 57, "lattice_thermal_diffusivity_mm2_per_s": 0.59, "isochoric_heat_capacity_MJ_per_m3_K": 2.83, "heat_carriers": {"median_free_path_nm": 8.7, "median_speed_km_per_s": 2.4, "median_lifetime_ps": 3.8, "percent_of_heat_capacity_that_carries_half_the_heat": 0.63}, "frequency_below_which_heat_is_carried_cm-1": {"50%": 50, "90%": 211}, "percent_of_heat_by_frequency_cm-1": {"0 to 50": 51, "50 to 100": 25, "100 to 150": 12, "150 to 200": 2, "200 to 250": 1, "250 to 300": 1, "300 to 350": 1, "350 to 400": 1, "400 to 450": 1, "over 450": 5}, "percent_of_heat_by_branch": {"1": 16, "2": 30, "3": 17, "4": 5, "5": 2, "6": 1, "7 to 72": 28}, "modes_that_carry_the_most_heat": [{"branch": 3, "at": "q = (0, 0, 1/5)", "equivalent_wavevectors": 2, "frequency_cm-1": 45, "speed_km_per_s": 4.9, "lifetime_ps": 12, "percent_of_heat": 5.4}, {"branch": 1, "at": "q = (0, 0, 1/5)", "equivalent_wavevectors": 2, "frequency_cm-1": 21, "speed_km_per_s": 2.6, "lifetime_ps": 37, "percent_of_heat": 4.9}, {"branch": 2, "at": "q = (0, 1/9, 1/5)", "equivalent_wavevectors": 4, "frequency_cm-1": 32, "speed_km_per_s": 2.8, "lifetime_ps": 19, "percent_of_heat": 4.4}, {"branch": 2, "at": "q = (1/5, 0, 0)", "equivalent_wavevectors": 2, "frequency_cm-1": 20, "speed_km_per_s": 2.3, "lifetime_ps": 31, "percent_of_heat": 3.2}, {"branch": 2, "at": "q = (1/5, 1/9, 0)", "equivalent_wavevectors": 4, "frequency_cm-1": 30, "speed_km_per_s": 2.7, "lifetime_ps": 14, "percent_of_heat": 3.0}, {"branch": 2, "at": "q = (0, 0, 1/5)", "equivalent_wavevectors": 2, "frequency_cm-1": 25, "speed_km_per_s": 2.9, "lifetime_ps": 17, "percent_of_heat": 2.8}, {"branch": 2, "at": "q = (0, 1/9, 0)", "equivalent_wavevectors": 2, "frequency_cm-1": 19, "speed_km_per_s": 2.9, "lifetime_ps": 23, "percent_of_heat": 2.5}, {"branch": 3, "at": "q = (0, 1/9, 1/5)", "equivalent_wavevectors": 4, "frequency_cm-1": 56, "speed_km_per_s": 4.6, "lifetime_ps": 3.8, "percent_of_heat": 2.5}], "heat_capacity_weighted_anharmonic_linewidth_percent_of_frequency": 5.2, "cubic_forces_at_classical_thermal_displacements_percent_of_harmonic": 22, "four_phonon_percent_of_heat_carrying_phonons_scattering": 19, "tunnelling_percent_of_conductivity": 29}, "ground_state": {"method": "r²SCAN", "program": "dft", "energy_above_hull_meV_per_atom": 0, "magnetic_order": "antiferromagnetic", "kind_of_order_is_decided_in_this_method": false}, "notes_on_the_results": {"notes": ["The direction of the lowest principal value lies 12° from a.", "The conductivity would be 20% higher without four-phonon scattering, and 1% lower in the relaxation-time approximation.", "Our own correction for the longest sound waves, which phono3py's mesh samples poorly, gives 12% of the conductivity.", "The grains' walls are taken to scatter every phonon. The conductivity in grains includes 0.49 W/(m K) of tunnelling, which was calculated again with the walls' scattering added to the modes' widths. The values by axis within one grain include tunnelling.", "Tunnelling isn't calculated again for the mean values without four-phonon scattering and with one isotope of each element, but is held at 0.49 W/(m K).", "By the fitted force constants, the lowest optical mode at Γ is 63 cm⁻¹, with 55% of its kinetic energy on Gd and 36% on Bi; and the lowest mode of the waves that double the cell, at q = (1/2, 0, 0), is 30 cm⁻¹, moving the atoms mostly along b, with 51% of its kinetic energy on Bi, 33% on Gd and 16% on O. Under 40 cm⁻¹ the fit can be off by tens of cm⁻¹, and can hide a weak instability. A mode can be low because its atoms are heavy, so these shares needn't show which atom is held most loosely.", "At 600 K its phonons are strongly damped. Heat then also shifts their frequencies, which is left out, and can change the value by a third or more.", "A separate calculation of its harmonic spectrum, by frozen waves, found no imaginary mode at its own wavevectors.", "The remaining notes are on the crystal's structure and ground state.", "An estimate puts this formula's other structure higher. It rests on a stored DFT result in the DFT code's r²SCAN+rVV10, shifted by a fit to the scale of the DFT code's r²SCAN. Only the shift depends on a structure that a learned potential relaxed.", "The magnetic order is undecided, since the lowest states are too close to rank with confidence."]}, "run_times": {"this_property": ["Drawing of randomly displaced supercells: 2 s on 4 vCPUs (AMD EPYC).", "r²SCAN single point, 74 runs (spin-polarised): from 26 s (72 atoms, 6 k-points) to 4.3 min (120 atoms, 12 k-points) on 16 vCPUs, summing to 99 min.", "PBEsol single point (24 atoms, 32 k-points, spin-polarised): 28 s on 4 vCPUs (AMD EPYC).", "PBEsol single point, 2 runs (24 atoms, spin-polarised): 35 s (128 k-points) and 37 s (120 k-points) on 16 vCPUs (AMD EPYC).", "PBEsol relaxation (24 atoms, 54 k-points, spin-polarised, 6 steps): 36 s on 16 vCPUs (AMD EPYC).", "PBEsol single point with band energies, 2 runs (24 atoms, 120 k-points, spin-polarised): 39 s (bands at 11 k-points) and 1.7 min (bands at 127 k-points) on 16 vCPUs (AMD EPYC).", "PBEsol DFPT permittivity and Born charges with their ground state (24 atoms, 72 k-points, 640-point k-mesh for the field's response in a reduced basis, spin-polarised): 7.7 min on 32 vCPUs (AMD EPYC).", "phono3py and FourPhonon, phonon Boltzmann transport with three-phonon scattering and randomly sampled four-phonon processes, after a fit of force constants to given forces (24 atoms, 225 three-phonon q-points): 6.3 min on 16 vCPUs (AMD EPYC).", "Together these used 33 vCPU-hours."]}}